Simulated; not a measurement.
{"formula": "DyTaO4", "space_group": "P2/c", "property": "lattice thermal conductivity", "of": {"temperature_K": 300}, "method": {"name": "the phonons' Boltzmann equation with three-phonon, four-phonon and isotope scattering, and wave-like tunnelling between branches, on forces from r²SCAN", "program": "Our DFT code, phono3py 4.13 and FourPhonon 1.3, with our own scripts for the force constants", "known_error": "In our test of r²SCAN near 300 K on 44 crystals that are bonded in three dimensions, it lay typically 13% above single crystals' measured values and 50% above polycrystals', and one in ten was off by a factor of 2."}, "notes": ["The crystal is taken as perfectly ordered, and any mixing of its elements on one kind of site, as in a solid solution, would usually lower the conductivity, and greatly if their masses differ widely.", "The conductivity is a mean over directions, for the perfect lattice as it is at 0 K, whether or not that survives to this temperature.", "The force constants were fitted to the forces in 118 randomly displaced supercells, with Born charges found by perturbation theory in our DFT code with r²SCAN.", "The strongest bonds set the cubic forces' share, which says little of a loosely held atom.", "The carriers' medians are weighted by the heat that each mode carries, and that of the free path needn't be the product of the other two. These medians follow whichever modes still carry the heat, so more scattering can raise them.", "Branches are counted from the lowest at each wavevector.", "The phonons' mesh has 729 wavevectors, and a listed mode's share of the heat is that of all its equivalent wavevectors together. The modes nearest Γ also stand for the longer waves that the mesh misses, so their shares, and those of the lowest frequencies, depend on the mesh.", "Tunnelling between branches is in the conductivity, and is left out of the shares of the heat and of the medians.", "The 4f levels of Dy, which scatter phonons and hold heat in a real crystal, are left out.", "Wavevectors q are in the reciprocal axes of the conventional cell.", "Our tests of these vibrations against measurement had no crystal with a partly filled 4f shell in the core.", "The values leave out spin–orbit coupling.", "The remaining notes are on the crystal's structure and ground state.", "Dy is calculated as trivalent, with its 4f electrons held in the core, so their moment and levels are left out. Its PAW file is pslibrary's, regenerated with an added f projector that was set by agreement with VASP.", "The gap in r²SCAN is usually too narrow, but the 4f levels that are left out, above all Pr's and Tb's, can really lie inside a wide gap, and make the real one narrower still.", "The ground state's values with spin–orbit coupling are our DFT code's without it, plus the changes that VASP finds in r²SCAN, since our DFT code can't add it with our PAW files that hold 4f electrons in the core."], "values": {"conductivity_W_per_m_K": 7.1, "conductivity_by_axis_W_per_m_K": {"a": 8.0, "b": 5.1, "c": 8.0}, "principal_conductivities_W_per_m_K": [5.1, 7.3, 8.9], "isotopically_pure_conductivity_W_per_m_K": 7.1, "conductivity_in_100_nm_grains_W_per_m_K": 4.8, "conductivity_by_axis_within_one_100_nm_grain_W_per_m_K": {"a": 5.2, "b": 3.7, "c": 5.4}, "frequency_below_which_heat_is_carried_in_100_nm_grains_cm-1": {"50%": 85, "90%": 363}, "percent_of_heat_by_the_lowest_three_branches_in_100_nm_grains": 60, "lattice_thermal_diffusivity_mm2_per_s": 2.8, "isochoric_heat_capacity_MJ_per_m3_K": 2.58, "heat_carriers": {"median_free_path_nm": 30, "median_speed_km_per_s": 2.7, "median_lifetime_ps": 10, "percent_of_heat_capacity_that_carries_half_the_heat": 1.2}, "frequency_below_which_heat_is_carried_cm-1": {"50%": 64, "90%": 276}, "percent_of_heat_by_frequency_cm-1": {"0 to 50": 36, "50 to 100": 36, "100 to 150": 12, "150 to 200": 4, "200 to 250": 2, "250 to 300": 2, "300 to 350": 2, "350 to 400": 2, "400 to 450": 1, "over 450": 4}, "percent_of_heat_by_branch": {"1": 18, "2": 29, "3": 25, "4": 2, "5": 2, "6": 3, "7 to 36": 20}, "modes_that_carry_the_most_heat": [{"branch": 3, "at": "q = (1/9, 0, 0)", "equivalent_wavevectors": 2, "frequency_cm-1": 44, "speed_km_per_s": 5.9, "lifetime_ps": 68, "percent_of_heat": 5.2}, {"branch": 3, "at": "q = (0, 0, 1/9)", "equivalent_wavevectors": 2, "frequency_cm-1": 42, "speed_km_per_s": 5.9, "lifetime_ps": 64, "percent_of_heat": 4.6}, {"branch": 2, "at": "q = (1/9, 0, 1/9)", "equivalent_wavevectors": 2, "frequency_cm-1": 34, "speed_km_per_s": 3.1, "lifetime_ps": 100, "percent_of_heat": 1.7}, {"branch": 2, "at": "q = (1/9, 0, −1/9)", "equivalent_wavevectors": 2, "frequency_cm-1": 30, "speed_km_per_s": 3.0, "lifetime_ps": 94, "percent_of_heat": 1.6}, {"branch": 3, "at": "q = (0, 1/9, 1/9)", "equivalent_wavevectors": 4, "frequency_cm-1": 51, "speed_km_per_s": 5.1, "lifetime_ps": 17, "percent_of_heat": 1.6}, {"branch": 2, "at": "q = (1/9, 1/9, 0)", "equivalent_wavevectors": 4, "frequency_cm-1": 30, "speed_km_per_s": 3.0, "lifetime_ps": 45, "percent_of_heat": 1.4}, {"branch": 3, "at": "q = (1/9, 1/9, 0)", "equivalent_wavevectors": 4, "frequency_cm-1": 53, "speed_km_per_s": 5.1, "lifetime_ps": 14, "percent_of_heat": 1.3}, {"branch": 2, "at": "q = (0, 1/9, 0)", "equivalent_wavevectors": 2, "frequency_cm-1": 21, "speed_km_per_s": 3.0, "lifetime_ps": 70, "percent_of_heat": 1.3}], "heat_capacity_weighted_anharmonic_linewidth_percent_of_frequency": 1.9, "cubic_forces_at_classical_thermal_displacements_percent_of_harmonic": 14, "four_phonon_percent_of_heat_carrying_phonons_scattering": 4, "tunnelling_percent_of_conductivity": 4}, "structure": {"cell": {"a": 5.111, "b": 5.439, "c": 5.303, "beta": 96.5}, "sites": [["Dy", "2e", 0, 0.2351, 0.25], ["Ta", "2f", 0.5, 0.6958, 0.25], ["O", "4g", 0.2512, 0.0822, 0.599], ["O", "4g", 0.2673, 0.438, 0.9904]], "relaxed_in": "r²SCAN", "starting_structure": "a calculated one from the Materials Project"}, "ground_state": {"method": "r²SCAN", "program": "our DFT code", "energy_above_hull_meV_per_atom": 0, "magnetic_order_without_4f_moments": "none"}, "notes_on_the_results": {"notes": ["The direction of the lowest principal value lies along b.", "The conductivity would be 4% higher without four-phonon scattering, and unchanged in the relaxation-time approximation.", "Our own correction for the longest sound waves, which phono3py's mesh samples poorly, gives 13% of the conductivity.", "The grains' walls are taken to scatter every phonon. The conductivity in grains includes 0.31 W/(m K) of tunnelling, which was calculated again with the walls' scattering added to the modes' widths. The values by axis within one grain include tunnelling.", "Tunnelling isn't calculated again for the mean values without four-phonon scattering and with one isotope of each element, but is held at 0.31 W/(m K).", "By the fitted force constants, the lowest optical mode at Γ is 109 cm⁻¹, with 58% of its kinetic energy on Dy and 39% on Ta; and the lowest mode of the waves that double the cell, at q = (0, 1/2, 0), is 67 cm⁻¹, with 49% of its kinetic energy on Dy and 44% on Ta. A mode can be low because its atoms are heavy, so these shares needn't show which atom is held most loosely.", "A separate calculation of its harmonic spectrum, by frozen waves, found no imaginary mode at its own wavevectors."]}, "run_times": {"this_property": ["Drawing of randomly displaced supercells: 2 s on 4 vCPUs (AMD EPYC).", "Our DFT code, r²SCAN single point, 32 runs: from 10 s (48 atoms, 12 k-points) to 24 s (60 atoms, 9 k-points) on 16 vCPUs (AMD EPYC), summing to 7.1 min.", "Our DFT code, r²SCAN single point, 90 runs: from 13 s (36 atoms, 2×2×2 k-mesh) to 32 s (60 atoms, 6 k-points) on 4 vCPUs, summing to 36 min.", "Our DFT code, r²SCAN DFPT permittivity and Born charges with their ground state (12 atoms, 72 k-points, 288-point k-mesh for the field's response in a reduced basis, 8×8×8 k-mesh for the sum of the electric susceptibility): 90 s on 16 vCPUs (AMD EPYC).", "phono3py and FourPhonon, phonon Boltzmann transport with three-phonon scattering and randomly sampled four-phonon processes, after a fit of force constants to given forces (12 atoms, 729 three-phonon q-points): 5.5 min on 16 vCPUs (AMD EPYC).", "Together these used 6.2 vCPU-hours."]}}